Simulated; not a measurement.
{"formula": "MoRu6Al5", "space_group": "Immm", "property": "orbital make-up of the electronic states", "method": {"name": "r²SCAN, with Löwdin's projections of the states", "program": "our DFT code", "known_error": "In our tests on 61 crystals, our DFT code and VASP agreed within 0.05 eV on a centre and 1 point on a share nine times in ten, but another choice of orbitals often changes a share by 10 to 60% of itself, and typically moves a centre by 0.1 eV, or by 0.3 for an early metal's d and 0.7 for a metal's p."}, "notes": ["Our DFT code projects the states on free atoms' orbitals, made orthogonal by Löwdin's method, and our own script averages over energy, so counts and shares are approximate.", "A shell's centre is the mean energy of the middle 80% of its filled states, over all its element's atoms, and its marks are the means around their 10% and 90% points. Its count includes its share of the bonds, so a formally empty shell has one too.", "Energies are from the Fermi level, and states are counted down to −12 eV, or −17 for Mo 4d and Al 3p. A shell may have gaps between its marks, so its centre is a mean and needn't be a level. Weight in a distant band can pull a mark far out, and the centre too.", "Densities of states are of both spins, and are converged to about 5%, except beside narrow peaks and in dips. Those at the Fermi level are averaged over about 0.1 eV, so beside a steep edge they take in its tail.", "The rest of the states lies in shells that aren't named, such as most elements' outer s, or in no orbital, as between the atoms. Most metals' empty p shells aren't projected on, so their neighbours' counts and shares take in part of that weight."], "values": {"filled_shells": {"Mo 4d": {"electrons_per_atom": 4.8, "centre_eV": -3.69, "lower_mark_eV": -5.6, "upper_mark_eV": -1.7}, "Ru 4d": {"electrons_per_atom": 7.5, "centre_eV": -2.36, "lower_mark_eV": -4.9, "upper_mark_eV": -0.6}, "Al 3p": {"electrons_per_atom": 2.0, "centre_eV": -3.71, "lower_mark_eV": -6.9, "upper_mark_eV": -1.0}}, "states_at_the_fermi_level_per_eV_per_atom": 0.38, "mean_states_per_eV_per_atom_in_ranges_from_the_fermi_level": {"−1.5 to 0 eV": 1.04, "−0.3 to 0 eV": 0.63, "0 to 0.3 eV": 0.29, "0 to 1.5 eV": 0.36}, "shares_at_the_fermi_level_percent": {"Ru 4d": 79, "Al 3p": 10, "Mo 4d": 4, "the rest": 7}, "states_at_the_fermi_level_per_eV_per_atom_of_its_element": {"Mo 4d": 0.19, "Ru 4d": 0.61, "Al 3p": 0.093}}, "structure": {"cell": {"a": 4.251, "b": 6.004, "c": 12.714}, "sites": [["Mo", "2a", 0, 0, 0], ["Ru", "4h", 0, 0.2471, 0.5], ["Ru", "8l", 0, 0.2511, 0.1667], ["Al", "2d", 0.5, 0, 0.5], ["Al", "4i", 0, 0, 0.3321], ["Al", "4j", 0.5, 0, 0.1656]], "relaxed_in": "r²SCAN", "starting_structure": "a calculated one from the Alexandria database"}, "ground_state": {"method": "r²SCAN", "program": "our DFT code", "energy_above_hull_meV_per_atom": 0, "magnetic_order": "none"}, "notes_on_the_results": {"notes": ["Within 1.5 eV of the Fermi level the density of states, per eV and atom and averaged over about 0.1 eV, is highest (1.35) at −1.00 eV. It stays above half of that from −2.12 to −0.18 eV, which reaches beyond those 1.5 eV. Within 1.5 eV of the Fermi level it is lowest (0.22) at +0.90 eV."]}, "run_times": {"this_property": ["Our DFT code, r²SCAN single point with density of states (12 atoms, 9×9×9 k-mesh, 16×16×16 k-mesh for the density of states): 40 s on 16 vCPUs (AMD EPYC)."]}}